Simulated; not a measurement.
{"formula": "Ba2Si5N8", "space_group": "Pmn2_1", "property": "Bader charges", "method": {"name": "r²SCAN, with Bader's analysis of the density", "program": "our DFT code", "known_error": "In our tests on over 100 crystals, our DFT code's and VASP's mean charges of an element differed by 0.01 e in the median, and by about 0.3 e at most, in perchlorates, where our DFT code's match a calculation with all the electrons."}, "notes": ["Sites are numbered by element in the order of the structure's list, and are given only where an element's atoms differ by 0.05 e or more.", "A Bader charge is not an oxidation state: in a salt it's usually smaller, and in an alloy it also counts how the atoms share the space.", "Our own script averages the atoms' charges, and gives any maximum of the density on a bond between two like atoms of a non-metal or metalloid to those atoms.", "The remaining notes are on the crystal's structure and ground state.", "The gap in r²SCAN is typically 20 to 30% too narrow, by our tests."], "values": {"mean_charges_e": {"Ba": 1.47, "Si": 3.17, "N": -2.35}, "charges_of_unlike_sites_e": {"N1": -2.41, "N2": -2.4, "N3": -2.32, "N4": -2.32, "N5": -2.3, "N6": -2.39}, "mean_basin_volumes_Å3": {"Ba": 22.6, "Si": 3.2, "N": 16.0}}, "structure": {"cell": {"a": 5.783, "b": 6.968, "c": 9.387}, "sites": [["Ba", "2a", 0, 0.1201, 0], ["Ba", "2a", 0, 0.1443, 0.3676], ["Si", "2a", 0, 0.5804, 0.9073], ["Si", "2a", 0, 0.6002, 0.4713], ["Si", "2a", 0, 0.9476, 0.6903], ["Si", "4b", 0.2493, 0.6639, 0.1887], ["N", "2a", 0, 0.4236, 0.6032], ["N", "2a", 0, 0.5817, 0.0974], ["N", "2a", 0, 0.8013, 0.8385], ["N", "2a", 0, 0.8243, 0.5327], ["N", "4b", 0.2383, 0.0947, 0.6982], ["N", "4b", 0.2469, 0.5541, 0.3611]], "relaxed_in": "r²SCAN", "starting_structure": "a calculated one from the Materials Project"}, "ground_state": {"method": "r²SCAN", "program": "our DFT code", "energy_above_hull_meV_per_atom": 0, "magnetic_order": "none"}, "run_times": {"this_property": ["Our DFT code, r²SCAN single point with Bader charges (30 atoms, 96 k-points): 22 s on 16 vCPUs (Intel Xeon)."]}}